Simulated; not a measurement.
{"formula": "Sr5Ta4O15", "space_group": "P-3m1", "property": "Seebeck coefficient against doping and temperature", "of": {"carriers": "electrons"}, "method": {"name": "Boltzmann equation at a constant relaxation time, on r²SCAN's bands with spin–orbit coupling", "program": "The DFT code and BoltzTraP2 26.3.1", "known_error": "In our only tests with gaps over 1 eV in r²SCAN, on three oxides and TiCoSb, whose gaps reach 2.2 eV, it fell short of all 14 measured coefficients, typically by a third. Our checks add no k-points between the lines that a note describes, so a value can occasionally be off by several times what they show, above all where many bands cross near an edge, as in a supercell."}, "notes": ["Each mass is that of one parabolic band with as many electrons and the same conductivity or Seebeck coefficient.", "While one sign of carrier conducts, the coefficient depends on how the relaxation time changes with energy, and not on its length. The second set of values has scattering in proportion to the density of states, which in doped crystals missed measurements by more, nearly always falling short, and sometimes had the wrong sign.", "Doping only moves the Fermi level in the static crystal's bands, which is crude at 10²¹ per cm³. Phonon drag and polarons are left out, and whether the crystal can be so doped or so heated isn't calculated.", "The remaining notes are on the crystal's structure and ground state.", "In a wide-gap oxide of Ti, V, Nb, Ta, Mo or W, the gap in r²SCAN is typically 0 to 15% below the measured edge of absorption, by our tests.", "With spin–orbit coupling a gap in r²SCAN is usually too narrow, so it needn't be nearer the real one than the gap without."], "caution": "Some of these results are doubtful; see the notes after them.", "values": {"net_doping_per_cm3": [1e+18, 1e+19, 1e+20, 1e+21], "seebeck_coefficient_microvolt_per_K": {"300 K": [-523, -327, -147, -65], "600 K": [-640, -442, -255, -118], "900 K": [-714, -516, -322, -156]}, "seebeck_coefficient_with_scattering_by_density_of_states_microvolt_per_K": {"300 K": [-469, -274, -99, -24], "600 K": [-565, -367, -179, -58], "900 K": [-633, -435, -244, -102]}, "seebeck_coefficient_by_axis_microvolt_per_K": {"a": {"300 K": [-525, -328, -148, -65], "600 K": [-641, -443, -256, -118], "900 K": [-714, -516, -323, -156]}, "c": {"300 K": [-438, -240, -43, -98], "600 K": [-538, -341, -159, -111], "900 K": [-626, -429, -242, -115]}}, "conductivity_over_relaxation_time_1e18_per_ohm_m_s": {"300 K": [0.023, 0.22, 1.9, 14], "600 K": [0.018, 0.17, 1.7, 14], "900 K": [0.015, 0.15, 1.5, 14]}, "conductivity_over_relaxation_time_by_axis_1e18_per_ohm_m_s": {"a": {"300 K": [0.033, 0.33, 2.9, 22], "600 K": [0.026, 0.26, 2.5, 21], "900 K": [0.023, 0.23, 2.2, 20]}, "c": {"300 K": [0.0014, 0.013, 0.066, 0.16], "600 K": [0.00052, 0.005, 0.037, 0.16], "900 K": [0.00029, 0.0029, 0.025, 0.15]}}, "fermi_level_above_the_conduction_band_bottom_eV": {"300 K": [-0.1, -0.04, 0.04, 0.2], "600 K": [-0.25, -0.13, -0.01, 0.18], "900 K": [-0.44, -0.26, -0.08, 0.15]}, "conductivity_mass_in_electron_masses": {"300 K": [1.2, 1.3, 1.4, 1.9], "600 K": [1.6, 1.6, 1.7, 2.0], "900 K": [1.8, 1.8, 1.9, 2.1]}, "seebeck_mass_in_electron_masses": {"300 K": [1.3, 1.3, 1.3, 2.2], "600 K": [1.6, 1.6, 1.6, 2.2], "900 K": [1.8, 1.8, 1.9, 2.1]}, "highest_power_factor_over_relaxation_time_1e10_W_per_m_K2_s": {"300 K": 6.1, "600 K": 20, "900 K": 33}, "doping_at_that_power_factor_per_cm3": {"300 K": 1e+21, "600 K": 1e+21, "900 K": 1e+21}, "seebeck_coefficient_at_that_power_factor_microvolt_per_K": {"300 K": -65, "600 K": -118, "900 K": -156}, "with_a_coefficient_of_at_least_100_microvolt_per_K": {"highest_power_factor_over_relaxation_time_1e10_W_per_m_K2_s": {"300 K": 4.3}, "doping_at_that_power_factor_per_cm3": {"300 K": 3e+20}, "seebeck_coefficient_at_that_power_factor_microvolt_per_K": {"300 K": -101}}, "gap_of_these_bands_eV": 3.45}, "structure": {"cell": {"a": 5.661, "c": 11.538}, "sites": [["Sr", "1a", 0, 0, 0], ["Sr", "2d", "1/3", "2/3", 0.2219], ["Sr", "2d", "1/3", "2/3", 0.5598], ["Ta", "2c", 0, 0, 0.3179], ["Ta", "2d", "1/3", "2/3", 0.8952], ["O", "3e", 0.5, 0, 0], ["O", "6i", 0.1651, 0.8349, 0.8074], ["O", "6i", 0.1687, 0.8313, 0.3908]], "relaxed_in": "r²SCAN", "starting_structure": "a calculated one from the Materials Project"}, "ground_state": {"method": "r²SCAN", "program": "dft", "energy_above_hull_meV_per_atom": 14, "magnetic_order": "none"}, "notes_on_the_results": {"notes": ["The bands have a gap of 3.45 eV, against a gap of 3.56 eV without spin–orbit coupling.", "Within 0.3 eV of their bottom, the conduction bands have minima at Γ (one valley) and at A (one valley, 0.13 eV higher). Valleys with a barrier of under 15 meV between them count as one. Where two bands cross, the interpolation can make the crossing look like a valley.", "The sums count the calculated bands' states within 1.2 eV of the band edges, with BoltzTraP2's limit on the Fermi function's argument (fd._FD_XMAX) set to 60. For the second set, our script finds the mean squared velocity at each energy in bins of 0.005 meV, on up to eight randomly shifted k-meshes.", "BoltzTraP2 interpolated the bands from 116 k-points that symmetry leaves distinct, and misses further points near the edges by about 2 meV. The crystal's lattice planes lie up to 11.5 Å apart, so each k-point near a band edge was put on a line of 16 across the zone, at right angles to those planes. As a check, the sums were repeated with lines of half as many, and with a Fourier series that is smoother from one line to the next, each time with other random shifts. That changes the given tables of Seebeck coefficients and conductivities by 4% or less, with a coefficient's size taken as at least 86 μV/K and at most 500.", "The values without an axis are for grains of all orientations side by side. It can conduct under 5% as well along c as it does at best, so the coefficient there is of little use.", "The highest power factor is sought among the dopings of 10¹⁷ to 10²¹ per cm³ that give the coefficient the carriers' own sign, and leave the Fermi level within 0.5 eV of the gap. At 300, 600 and 900 K it is still rising at one of those limits. At 300 K its coefficient is under 100 μV/K in size, so the carriers' own conduction of heat would leave a poor thermoelectric.", "The remaining notes are on the crystal's structure and ground state.", "The crystal lies 14 meV per atom above another structure of this formula, one from the Materials Project in space group P-3c1."]}, "run_times": {"this_property": ["r²SCAN+SOC single point with band energies, 2 runs (24 atoms, 36 k-points): 21 s (bands at 28 k-points) and 34 s (bands at 34 k-points) on 16 vCPUs (AMD EPYC).", "r²SCAN+SOC single point with band energies (24 atoms, 36 k-points, bands at 84 k-points): 67 s on 16 vCPUs (Intel Xeon).", "BoltzTraP2, band interpolation and Boltzmann transport, 3 runs (24 atoms, 16 bands): from 10 s (60 irreducible k-points) to 14 s (116 irreducible k-points) on 4 vCPUs (AMD EPYC), summing to 37 s.", "BoltzTraP2, band interpolation and search for valleys (24 atoms, 16 bands, 38 irreducible k-points): 2 s on 4 vCPUs (AMD EPYC).", "Together these used 35 vCPU-minutes."]}}